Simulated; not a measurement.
{"material": "amorphous Hf₀.₇Al₀.₃O₁.₈₅ on Si", "family": "amorphous insulators on silicon, germanium and other cubic channels", "design": {"channel": "Si", "host": "Hf", "guest": "Al", "share": 0.3, "nitrogen": 0}, "what": "one periodic stack of amorphous Hf₀.₇Al₀.₃O₁.₈₅ and Si(001), with two interfaces", "formula": "Al12Hf28O90Si88", "method": "A stack is periodic, with two abrupt interfaces on Si(001), and has no native oxide, interlayer, hydrogen or fixed charge. The insulator has just enough extra anions to take the electrons of the faces' cut bonds. The insulator was melted and quenched between the faces by the learned potential PET-MAD, with every mass set to 25 u, under restraints that keep the channel whole, its back bonds free of anions, the anions apart and the film unpolarised. Then r²SCAN relaxed it for up to about eight steps at one k-point, with the channel's inner planes held, and lined up the two sides by the potentials at their atoms. The insulator's edges are medians over 6 cells of the glass alone, which PET-MAD quenched and r²SCAN relaxed. They are from PBE0 with 1/ε∞ of exact exchange, in one snapshot of PET-MAD's zero-point and 300 K vibrations. The channel's edges are HSE06's at r²SCAN's lattice, with the valence edge raised as spin–orbit coupling raises r²SCAN's. The code is our DFT code, but for the channel's lattice and spin–orbit shift and the glass's ε∞, which are VASP's.", "check_against_measurements": {"summary": "This method failed its check, against internal photoemission from one group on 12 channels and photoemission from seven groups on silicon. Between channels, a change in the insulator's conduction edge over the channel's valence edge was 0.68 eV off (root mean square), where 0.5 was allowed and predicting no change gives 0.70. A change of insulator was 0.69 eV off for electrons, against 0.64, and 0.87 for holes, against 0.92. Without silica, both were about twice as far off as predicting no change. Against internal photoemission, the conduction edges of insulators other than silica lay 0.5 eV too low on silicon, on average, and 0.5 eV too high on germanium. Barriers for holes were 0.7 eV too high on average, and Al₂O₃'s and HfO₂'s on silicon 0.9 to 2.3 eV too high. Nine of the alloy channels weren't compared, SiGe among them. The channel's gap, which the barrier for electrons subtracts, is unchecked, as are the density, the permittivity and the bonds.", "properties": {}}, "caveats": ["The potential feels no long-range field, and it sets where the ions near the interface end up, and so the interface's dipole. Melting eight pairs again in r²SCAN moved their mean barriers by up to 0.7 eV, and the standard errors leave that out.", "A stack has a gap if r²SCAN gives it over 0.3 eV at its one k-point. The others are averaged in, and the mean is unsound if they are the majority.", "By our own rule, a cell is partly crystallised if its cations' strongest Bragg peak is over half a perfect crystal's. Glassy ones have 0.15 to 0.4 of it, and some lie between.", "The hybrid's gaps of these glasses can miss those of real films by about 2 eV either way. Silica's is 9.9 eV against a measured 8.9 (Afanas'ev and Stesmans, 2000)."], "against_photoemission": "This very pair wasn't compared. In the check's Al₂Hf₂O₇ on Si, the insulator's conduction edge over the channel's valence edge is 0.76 eV below one group's measured value, and the barrier for holes is 1.77 eV above one group's measured value. This design may miss by another amount.", "this_stack": {"electron_barrier_ev": 1.725, "hole_barrier_ev": 3.536, "r2scan_gap_at_one_k_point_ev": 0.719}, "mean_of_all_stacks": {"electron_barrier_ev": 1.523, "hole_barrier_ev": 3.738, "percent_with_a_gap": 100.0}, "partly_crystallised": false, "strongest_bragg_peak_of_the_cations": 0.239, "mean_atom_of_the_channel_faces": {"bonds_to_insulator_anions": 1.938, "bonds_to_insulator_cations": 0.0, "bonds_along_the_face": 0.125, "share_with_under_four_bonds": 0.0}, "largest_force_left_ev_angstrom": 0.222, "quench_ps": 13.8, "structure_from_learned_potential": {"lattice_angstrom": [[10.88, 0.0, 0.0], [0.0, 10.88, 0.0], [0.0, 0.0, 30.016]], "sites_fractional": [["Si", 0.9785, 0.9613, 0.4502], ["Si", 0.2668, 0.2675, 0.4584], ["Si", 0.0351, 0.5376, 0.4489], ["Si", 0.2014, 0.7018, 0.4486], ["Si", 0.5694, 0.987, 0.4787], ["Si", 0.7403, 0.2187, 0.4547], ["Si", 0.4721, 0.4779, 0.4548], ["Si", 0.7752, 0.7521, 0.4497], ["Si", 0.1273, 0.3717, 0.4091], ["Si", 0.3622, 0.1334, 0.407], ["Si", 0.1214, 0.8623, 0.404], ["Si", 0.368, 0.6176, 0.408], ["Si", 0.6256, 0.3693, 0.4122], ["Si", 0.8753, 0.1141, 0.4074], ["Si", 0.6198, 0.8717, 0.4121], ["Si", 0.8819, 0.6203, 0.4024], ["Si", 0.9988, 0.2474, 0.364], ["Si", 0.2488, 0.9972, 0.3633], ["Si", 0.9975, 0.7479, 0.358], ["Si", 0.2473, 0.4953, 0.3616], ["Si", 0.5001, 0.2488, 0.3641], ["Si", 0.7444, 0.9938, 0.3632], ["Si", 0.4959, 0.749, 0.3649], ["Si", 0.746, 0.4937, 0.3634], ["Si", 0.125, 0.125, 0.3171], ["Si", 0.375, 0.375, 0.3171], ["Si", 0.125, 0.625, 0.3171], ["Si", 0.375, 0.875, 0.3171], ["Si", 0.625, 0.125, 0.3171], ["Si", 0.875, 0.375, 0.3171], ["Si", 0.625, 0.625, 0.3171], ["Si", 0.875, 0.875, 0.3171], ["Si", 0.0, 0.0, 0.2718], ["Si", 0.25, 0.25, 0.2718], ["Si", 0.0, 0.5, 0.2718], ["Si", 0.25, 0.75, 0.2718], ["Si", 0.5, 0.0, 0.2718], ["Si", 0.75, 0.25, 0.2718], ["Si", 0.5, 0.5, 0.2718], ["Si", 0.75, 0.75, 0.2718], ["Si", 0.125, 0.375, 0.2265], ["Si", 0.375, 0.125, 0.2265], ["Si", 0.125, 0.875, 0.2265], ["Si", 0.375, 0.625, 0.2265], ["Si", 0.625, 0.375, 0.2265], ["Si", 0.875, 0.125, 0.2265], ["Si", 0.625, 0.875, 0.2265], ["Si", 0.875, 0.625, 0.2265], ["Si", 0.0, 0.25, 0.1812], ["Si", 0.25, 0.0, 0.1812], ["Si", 0.0, 0.75, 0.1812], ["Si", 0.25, 0.5, 0.1812], ["Si", 0.5, 0.25, 0.1812], ["Si", 0.75, 0.0, 0.1812], ["Si", 0.5, 0.75, 0.1812], ["Si", 0.75, 0.5, 0.1812], ["Si", 0.125, 0.125, 0.1359], ["Si", 0.375, 0.375, 0.1359], ["Si", 0.125, 0.625, 0.1359], ["Si", 0.375, 0.875, 0.1359], ["Si", 0.625, 0.125, 0.1359], ["Si", 0.875, 0.375, 0.1359], ["Si", 0.625, 0.625, 0.1359], ["Si", 0.875, 0.875, 0.1359], ["Si", 0.0004, 0.9994, 0.0901], ["Si", 0.2486, 0.2537, 0.0888], ["Si", 0.0048, 0.4972, 0.0891], ["Si", 0.2512, 0.7499, 0.0919], ["Si", 0.4994, 0.9997, 0.0906], ["Si", 0.7506, 0.2511, 0.0904], ["Si", 0.4993, 0.5021, 0.0893], ["Si", 0.7513, 0.7498, 0.0897], ["Si", 0.1301, 0.3763, 0.0392], ["Si", 0.3768, 0.1295, 0.0454], ["Si", 0.1314, 0.8764, 0.0466], ["Si", 0.3728, 0.6291, 0.0449], ["Si", 0.6303, 0.3827, 0.0446], ["Si", 0.8751, 0.1225, 0.0448], ["Si", 0.6215, 0.8705, 0.0449], ["Si", 0.8839, 0.6301, 0.0451], ["Si", 0.9721, 0.2701, 0.9991], ["Si", 0.2667, 0.9896, 0.0011], ["Si", 0.0344, 0.7306, 0.0013], ["Si", 0.2428, 0.5252, 0.9945], ["Si", 0.5284, 0.2306, 0.003], ["Si", 0.7285, 0.0126, 0.0018], ["Si", 0.4709, 0.7757, 0.9988], ["Si", 0.7767, 0.4937, 0.9997], ["O", 0.6573, 0.8592, 0.6534], ["O", 0.9815, 0.3181, 0.7409], ["O", 0.4316, 0.2191, 0.7276], ["O", 0.3201, 0.485, 0.9512], ["Al", 0.4106, 0.7791, 0.9025], ["O", 0.7126, 0.0893, 0.5807], ["O", 0.7686, 0.3065, 0.7073], ["O", 0.2573, 0.5846, 0.7246], ["O", 0.209, 0.3282, 0.7125], ["O", 0.5612, 0.4332, 0.8906], ["O", 0.1372, 0.6063, 0.8683], ["Hf", 0.6575, 0.5768, 0.5394], ["Hf", 0.1177, 0.1986, 0.7518], ["O", 0.3439, 0.1489, 0.8823], ["Hf", 0.688, 0.7013, 0.6929], ["O", 0.6475, 0.9074, 0.5144], ["Al", 0.8593, 0.049, 0.6008], ["Hf", 0.2762, 0.5749, 0.8226], ["O", 0.5402, 0.289, 0.6516], ["Al", 0.4678, 0.0592, 0.8637], ["O", 0.4385, 0.6092, 0.785], ["Hf", 0.1983, 0.0217, 0.8896], ["O", 0.2741, 0.9871, 0.8261], ["O", 0.6915, 0.6731, 0.762], ["Al", 0.007, 0.5367, 0.8404], ["O", 0.6318, 0.1245, 0.9906], ["O", 0.0608, 0.9085, 0.8608], ["O", 0.0916, 0.6225, 0.6705], ["O", 0.6345, 0.1217, 0.4711], ["O", 0.3141, 0.4097, 0.8598], ["O", 0.5091, 0.7277, 0.7007], ["O", 0.6668, 0.6235, 0.8454], ["O", 0.2097, 0.2183, 0.5038], ["O", 0.8303, 0.0731, 0.659], ["O", 0.235, 0.7685, 0.4961], ["O", 0.7417, 0.668, 0.4923], ["O", 0.1144, 0.4954, 0.794], ["Hf", 0.8168, 0.4004, 0.7665], ["Hf", 0.3548, 0.7363, 0.741], ["O", 0.7572, 0.9012, 0.8311], ["O", 0.5823, 0.0475, 0.6838], ["Hf", 0.8548, 0.5056, 0.6399], ["O", 0.9122, 0.6781, 0.8698], ["O", 0.2496, 0.2485, 0.6169], ["Al", 0.5996, 0.2831, 0.911], ["O", 0.4965, 0.727, 0.9487], ["O", 0.1346, 0.6283, 0.9794], ["O", 0.248, 0.7497, 0.8003], ["O", 0.371, 0.3721, 0.4675], ["Hf", 0.7007, 0.9743, 0.8924], ["Hf", 0.9775, 0.7455, 0.7095], ["O", 0.4739, 0.1874, 0.5668], ["O", 0.8427, 0.8908, 0.5884], ["O", 0.3244, 0.0266, 0.6603], ["O", 0.3061, 0.7784, 0.6662], ["O", 0.4114, 0.9168, 0.7375], ["Hf", 0.7563, 0.5046, 0.8882], ["Hf", 0.8118, 0.7274, 0.8123], ["Al", 0.2563, 0.261, 0.8522], ["Hf", 0.9299, 0.2474, 0.8886], ["Al", 0.4084, 0.4864, 0.9027], ["Hf", 0.1669, 0.9689, 0.6818], ["O", 0.991, 0.7966, 0.9552], ["O", 0.3751, 0.8902, 0.9887], ["O", 0.6129, 0.7035, 0.5812], ["Al", 0.9524, 0.7943, 0.6127], ["O", 0.0076, 0.0967, 0.5912], ["O", 0.9724, 0.7761, 0.782], ["O", 0.3894, 0.6331, 0.8756], ["Al", 0.411, 0.0435, 0.5571], ["O", 0.8675, 0.6956, 0.6494], ["O", 0.0228, 0.8721, 0.6579], ["O", 0.5178, 0.0826, 0.8097], ["O", 0.8394, 0.0868, 0.8724], ["O", 0.0666, 0.7756, 0.574], ["Al", 0.7368, 0.9759, 0.6928], ["Hf", 0.655, 0.8789, 0.5791], ["Hf", 0.6261, 0.2504, 0.59], ["O", 0.1454, 0.8248, 0.7283], ["O", 0.2589, 0.2235, 0.7952], ["Hf", 0.8281, 0.0754, 0.8011], ["O", 0.2035, 0.0317, 0.746], ["Hf", 0.3436, 0.3203, 0.6636], ["O", 0.0474, 0.9908, 0.497], ["O", 0.597, 0.1281, 0.8912], ["O", 0.8173, 0.3138, 0.6178], ["O", 0.8754, 0.3832, 0.9914], ["Hf", 0.0916, 0.479, 0.7195], ["O", 0.8636, 0.5312, 0.8105], ["O", 0.8258, 0.2649, 0.4952], ["O", 0.111, 0.1936, 0.8691], ["O", 0.9657, 0.4939, 0.4939], ["O", 0.8752, 0.8581, 0.4635], ["O", 0.7363, 0.0794, 0.7436], ["O", 0.6727, 0.3899, 0.5501], ["O", 0.6393, 0.4244, 0.7766], ["Hf", 0.8861, 0.3894, 0.5392], ["O", 0.4354, 0.0036, 0.5005], ["Hf", 0.1471, 0.1958, 0.5671], ["O", 0.5071, 0.9089, 0.8838], ["Hf", 0.1513, 0.8857, 0.5349], ["O", 0.3252, 0.4906, 0.6457], ["O", 0.0011, 0.0573, 0.7844], ["Hf", 0.4612, 0.903, 0.6646], ["O", 0.495, 0.2842, 0.9545], ["O", 0.7583, 0.9511, 0.9528], ["O", 0.8137, 0.8431, 0.7166], ["O", 0.7565, 0.3184, 0.9046], ["O", 0.7463, 0.5524, 0.9504], ["Al", 0.2532, 0.6238, 0.6642], ["Hf", 0.0741, 0.7572, 0.899], ["O", 0.8358, 0.545, 0.5751], ["Hf", 0.6046, 0.2118, 0.7087], ["O", 0.0641, 0.1281, 0.6898], ["Hf", 0.1275, 0.8986, 0.7929], ["O", 0.6963, 0.5342, 0.6683], ["O", 0.9466, 0.4308, 0.8801], ["O", 0.5152, 0.5447, 0.4997], ["O", 0.9172, 0.5611, 0.725], ["O", 0.2532, 0.8348, 0.9045], ["O", 0.8387, 0.2581, 0.8108], ["O", 0.0385, 0.3381, 0.564], ["O", 0.2503, 0.0179, 0.5635], ["O", 0.0021, 0.4026, 0.6618], ["Al", 0.5937, 0.572, 0.794], ["O", 0.2057, 0.0399, 0.9553], ["Hf", 0.3797, 0.0785, 0.7695], ["Hf", 0.916, 0.2411, 0.6725], ["O", 0.9885, 0.2153, 0.9491], ["O", 0.4821, 0.9369, 0.5958]]}, "structure_after_r2scan": {"lattice_angstrom": [[10.88, 0.0, 0.0], [0.0, 10.88, 0.0], [0.0, 0.0, 30.016]], "sites_fractional": [["Si", 0.9817, 0.9645, 0.4526], ["Si", 0.2763, 0.2716, 0.4598], ["Si", 0.0356, 0.5392, 0.4502], ["Si", 0.2022, 0.6996, 0.4492], ["Si", 0.5684, 0.9899, 0.4771], ["Si", 0.7424, 0.2219, 0.4568], ["Si", 0.4771, 0.4843, 0.4574], ["Si", 0.7794, 0.7557, 0.4513], ["Si", 0.1296, 0.3731, 0.4099], ["Si", 0.3646, 0.1375, 0.4064], ["Si", 0.1233, 0.8639, 0.4064], ["Si", 0.3703, 0.6186, 0.4095], ["Si", 0.629, 0.374, 0.4147], ["Si", 0.8785, 0.1176, 0.4099], ["Si", 0.6224, 0.8725, 0.4114], ["Si", 0.8829, 0.6215, 0.4031], ["Si", 0.0008, 0.2481, 0.3646], ["Si", 0.2496, 0.9973, 0.3641], ["Si", 0.9994, 0.7504, 0.359], ["Si", 0.2497, 0.4967, 0.3622], ["Si", 0.5051, 0.2531, 0.3648], ["Si", 0.7485, 0.9968, 0.364], ["Si", 0.4963, 0.7488, 0.365], ["Si", 0.7471, 0.4953, 0.3638], ["Si", 0.125, 0.125, 0.3171], ["Si", 0.375, 0.375, 0.3171], ["Si", 0.125, 0.625, 0.3171], ["Si", 0.375, 0.875, 0.3171], ["Si", 0.625, 0.125, 0.3171], ["Si", 0.875, 0.375, 0.3171], ["Si", 0.625, 0.625, 0.3171], ["Si", 0.875, 0.875, 0.3171], ["Si", 0.0, 0.0, 0.2718], ["Si", 0.25, 0.25, 0.2718], ["Si", 0.0, 0.5, 0.2718], ["Si", 0.25, 0.75, 0.2718], ["Si", 0.5, 0.0, 0.2718], ["Si", 0.75, 0.25, 0.2718], ["Si", 0.5, 0.5, 0.2718], ["Si", 0.75, 0.75, 0.2718], ["Si", 0.125, 0.375, 0.2265], ["Si", 0.375, 0.125, 0.2265], ["Si", 0.125, 0.875, 0.2265], ["Si", 0.375, 0.625, 0.2265], ["Si", 0.625, 0.375, 0.2265], ["Si", 0.875, 0.125, 0.2265], ["Si", 0.625, 0.875, 0.2265], ["Si", 0.875, 0.625, 0.2265], ["Si", 0.0, 0.25, 0.1812], ["Si", 0.25, 0.0, 0.1812], ["Si", 0.0, 0.75, 0.1812], ["Si", 0.25, 0.5, 0.1812], ["Si", 0.5, 0.25, 0.1812], ["Si", 0.75, 0.0, 0.1812], ["Si", 0.5, 0.75, 0.1812], ["Si", 0.75, 0.5, 0.1812], ["Si", 0.125, 0.125, 0.1359], ["Si", 0.375, 0.375, 0.1359], ["Si", 0.125, 0.625, 0.1359], ["Si", 0.375, 0.875, 0.1359], ["Si", 0.625, 0.125, 0.1359], ["Si", 0.875, 0.375, 0.1359], ["Si", 0.625, 0.625, 0.1359], ["Si", 0.875, 0.875, 0.1359], ["Si", 0.9976, 0.0014, 0.0898], ["Si", 0.2466, 0.2549, 0.0892], ["Si", 0.0031, 0.4979, 0.0894], ["Si", 0.2494, 0.7514, 0.0922], ["Si", 0.499, 0.0005, 0.0904], ["Si", 0.7497, 0.2504, 0.0898], ["Si", 0.4979, 0.5031, 0.0899], ["Si", 0.7495, 0.7515, 0.0899], ["Si", 0.126, 0.3757, 0.0393], ["Si", 0.3746, 0.1313, 0.046], ["Si", 0.1268, 0.8763, 0.0469], ["Si", 0.3716, 0.6304, 0.0455], ["Si", 0.6253, 0.382, 0.0448], ["Si", 0.8719, 0.1213, 0.0424], ["Si", 0.6204, 0.871, 0.0439], ["Si", 0.8802, 0.6306, 0.0457], ["Si", 0.967, 0.2728, 0.998], ["Si", 0.2639, 0.9902, 0.0034], ["Si", 0.0295, 0.7303, 0.0017], ["Si", 0.2383, 0.527, 0.9972], ["Si", 0.523, 0.2327, 0.0022], ["Si", 0.7214, 0.0138, 0.999], ["Si", 0.4668, 0.7776, 0.9991], ["Si", 0.7709, 0.4936, 0.0016], ["O", 0.6518, 0.8823, 0.6562], ["O", 0.0084, 0.3133, 0.7379], ["O", 0.4498, 0.2574, 0.7212], ["O", 0.3156, 0.4878, 0.9538], ["Al", 0.3995, 0.7838, 0.9031], ["O", 0.7153, 0.0883, 0.5827], ["O", 0.8055, 0.3239, 0.697], ["O", 0.2911, 0.6028, 0.7223], ["O", 0.2268, 0.3325, 0.7088], ["O", 0.5492, 0.4346, 0.8901], ["O", 0.1258, 0.6182, 0.864], ["Hf", 0.6627, 0.5873, 0.5424], ["Hf", 0.1428, 0.1922, 0.7515], ["O", 0.3354, 0.1521, 0.8825], ["Hf", 0.6788, 0.705, 0.685], ["O", 0.6452, 0.9127, 0.5145], ["Al", 0.8596, 0.0512, 0.6051], ["Hf", 0.2731, 0.573, 0.8228], ["O", 0.5572, 0.3019, 0.6458], ["Al", 0.4358, 0.0477, 0.8524], ["O", 0.4433, 0.5543, 0.7904], ["Hf", 0.1883, 0.0321, 0.8932], ["O", 0.2818, 0.9775, 0.8355], ["O", 0.6332, 0.6672, 0.7539], ["Al", 0.9947, 0.5516, 0.8362], ["O", 0.6262, 0.1274, 0.9899], ["O", 0.0595, 0.9134, 0.8589], ["O", 0.1072, 0.6333, 0.6754], ["O", 0.6332, 0.1253, 0.4717], ["O", 0.2999, 0.4159, 0.8637], ["O", 0.4918, 0.7065, 0.6808], ["O", 0.6713, 0.6009, 0.8379], ["O", 0.2229, 0.2141, 0.5048], ["O", 0.8304, 0.0782, 0.6626], ["O", 0.2367, 0.7607, 0.498], ["O", 0.7474, 0.6767, 0.4954], ["O", 0.1131, 0.5099, 0.7894], ["Hf", 0.8512, 0.3914, 0.7617], ["Hf", 0.4254, 0.705, 0.7473], ["O", 0.7567, 0.9031, 0.8286], ["O", 0.5897, 0.075, 0.7], ["Hf", 0.8548, 0.4936, 0.6445], ["O", 0.9002, 0.6869, 0.8643], ["O", 0.2594, 0.2521, 0.6152], ["Al", 0.5833, 0.2789, 0.9072], ["O", 0.4894, 0.7305, 0.9485], ["O", 0.1301, 0.628, 0.9814], ["O", 0.2855, 0.7486, 0.7955], ["O", 0.3777, 0.3769, 0.4715], ["Hf", 0.6823, 0.9831, 0.8874], ["Hf", 0.9768, 0.7452, 0.7111], ["O", 0.4783, 0.1888, 0.5643], ["O", 0.8475, 0.8953, 0.5905], ["O", 0.3479, 0.0355, 0.671], ["O", 0.2877, 0.8056, 0.6521], ["O", 0.4507, 0.8863, 0.7316], ["Hf", 0.7417, 0.5022, 0.8911], ["Hf", 0.8039, 0.7308, 0.8082], ["Al", 0.249, 0.2658, 0.8534], ["Hf", 0.9218, 0.2566, 0.8861], ["Al", 0.3983, 0.4917, 0.9045], ["Hf", 0.1782, 0.9555, 0.6822], ["O", 0.9816, 0.792, 0.9551], ["O", 0.3725, 0.8933, 0.9892], ["O", 0.6267, 0.7133, 0.5875], ["Al", 0.9525, 0.7924, 0.6143], ["O", 0.0025, 0.1249, 0.6022], ["O", 0.9694, 0.7689, 0.7818], ["O", 0.379, 0.6372, 0.8768], ["Al", 0.4091, 0.0481, 0.5543], ["O", 0.8669, 0.693, 0.6508], ["O", 0.0187, 0.8736, 0.6597], ["O", 0.4972, 0.0755, 0.8], ["O", 0.8333, 0.0924, 0.872], ["O", 0.0677, 0.7776, 0.5758], ["Al", 0.7372, 0.9884, 0.7002], ["Hf", 0.6598, 0.8909, 0.5783], ["Hf", 0.632, 0.2544, 0.5851], ["O", 0.1349, 0.8364, 0.7302], ["O", 0.2547, 0.2459, 0.7968], ["Hf", 0.8605, 0.0705, 0.8035], ["O", 0.245, 0.0278, 0.7475], ["Hf", 0.3565, 0.335, 0.6599], ["O", 0.0479, 0.9905, 0.5013], ["O", 0.5781, 0.1314, 0.8815], ["O", 0.8301, 0.3157, 0.6113], ["O", 0.8703, 0.3862, 0.99], ["Hf", 0.1124, 0.4795, 0.7159], ["O", 0.8645, 0.5391, 0.7994], ["O", 0.8216, 0.264, 0.5001], ["O", 0.103, 0.1974, 0.87], ["O", 0.9638, 0.4994, 0.4951], ["O", 0.8766, 0.8631, 0.4656], ["O", 0.7722, 0.092, 0.7481], ["O", 0.6716, 0.401, 0.5491], ["O", 0.6599, 0.3957, 0.7632], ["Hf", 0.8893, 0.3932, 0.5417], ["O", 0.4323, 0.004, 0.4983], ["Hf", 0.1528, 0.1993, 0.5671], ["O", 0.4959, 0.9076, 0.8798], ["Hf", 0.1563, 0.8805, 0.5358], ["O", 0.3258, 0.504, 0.6436], ["O", 0.0336, 0.0532, 0.7837], ["Hf", 0.456, 0.8918, 0.6583], ["O", 0.4878, 0.2827, 0.9533], ["O", 0.7395, 0.958, 0.9481], ["O", 0.7985, 0.8346, 0.721], ["O", 0.7431, 0.3173, 0.9028], ["O", 0.7335, 0.5538, 0.9528], ["Al", 0.27, 0.645, 0.6645], ["Hf", 0.065, 0.764, 0.8981], ["O", 0.8385, 0.5469, 0.579], ["Hf", 0.6274, 0.2586, 0.7058], ["O", 0.089, 0.1198, 0.6884], ["Hf", 0.1572, 0.8972, 0.7951], ["O", 0.6912, 0.5322, 0.6688], ["O", 0.9279, 0.4437, 0.8762], ["O", 0.5201, 0.557, 0.5018], ["O", 0.9252, 0.5474, 0.7184], ["O", 0.2402, 0.8341, 0.908], ["O", 0.8742, 0.2577, 0.8115], ["O", 0.0503, 0.3414, 0.5602], ["O", 0.2495, 0.0176, 0.5658], ["O", 0.0221, 0.4034, 0.6578], ["Al", 0.6023, 0.5326, 0.7895], ["O", 0.1988, 0.0437, 0.9585], ["Hf", 0.43, 0.0725, 0.7415], ["Hf", 0.9531, 0.2326, 0.6636], ["O", 0.9822, 0.2235, 0.9471], ["O", 0.4824, 0.9426, 0.5927]]}, "definitions": "The barrier for holes is the channel's valence edge less the insulator's, and that for electrons is the insulator's conduction edge less the channel's. By our own rule, the glass's valence edge passes over one filled level for every 20 anions, which in oxides usually puts it 0.2 to 0.7 eV under the highest, and with nitrogen can put it further. Its conduction edge passes over up to as many empty levels that are spread over fewer than ten atoms.", "run_times": ["r²SCAN and HSE06 on the channel's crystal in our DFT code (8 atoms): 26 s on 16 vCPUs (Intel Xeon).", "melt, quench and vibrations of the glass with PET-MAD, 6 runs (114 atoms): 2,317 to 2,909 s each on 4 vCPUs (AMD EPYC).", "r²SCAN relaxation of the glass in our DFT code, 6 runs (114 atoms): 196 to 564 s each on 16 vCPUs (AMD EPYC, Intel Xeon).", "levels of the glass in our DFT code, once with HSE06 and twice with dielectric-dependent PBE0, 6 runs (114 atoms): 466 to 752 s each on 16 vCPUs (AMD EPYC).", "melt and quench of the insulator on the channel with PET-MAD, 10 runs (218 atoms): 1,031 to 1,303 s each on 16 vCPUs (AMD EPYC).", "r²SCAN relaxation of the stack in our DFT code, 10 runs (218 atoms): 141 to 292 s each on 16 vCPUs (AMD EPYC, Intel Xeon)."]}